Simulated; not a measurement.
{"material": "amorphous Lu₂O₃ on Ga₂AsSb", "family": "amorphous insulators on silicon, germanium and other cubic channels", "design": {"channel": "Ga2AsSb", "host": "Lu", "guest": null, "share": 0.5, "nitrogen": 0}, "what": "one periodic stack of amorphous Lu₂O₃ and Ga₂AsSb(001), with two interfaces", "formula": "Ga48Lu56As20O96Sb20", "method": "A stack is periodic, with two abrupt interfaces on Ga₂AsSb(001), and has no native oxide, interlayer, hydrogen or fixed charge. Both of the channel's faces end in Ga. The insulator has just enough extra anions to take the electrons of the faces' cut bonds. The channel is an unstrained, ordered cell of eight atoms, and not a random alloy. The insulator was melted and quenched between the faces by the learned potential PET-MAD, with every mass set to 25 u, under restraints that keep the channel whole, its back bonds free of anions, the anions apart and the film unpolarised. Then r²SCAN relaxed it for up to about eight steps at one k-point, with the channel's inner planes held, and lined up the two sides by the potentials at their atoms. The insulator's edges are medians over 6 cells of the glass alone, which PET-MAD quenched and r²SCAN relaxed. They are from PBE0 with 1/ε∞ of exact exchange, in one snapshot of PET-MAD's zero-point and 300 K vibrations. The channel's edges are HSE06's at r²SCAN's lattice, with the valence edge raised as spin–orbit coupling raises r²SCAN's. The code is our DFT code, but for the channel's lattice and spin–orbit shift and the glass's ε∞, which are VASP's.", "check_against_measurements": {"summary": "This method failed its check, against internal photoemission from one group on 12 channels and photoemission from seven groups on silicon. Between channels, a change in the insulator's conduction edge over the channel's valence edge was 0.68 eV off (root mean square), where 0.5 was allowed and predicting no change gives 0.70. A change of insulator was 0.69 eV off for electrons, against 0.64, and 0.87 for holes, against 0.92. Without silica, both were about twice as far off as predicting no change. Against internal photoemission, the conduction edges of insulators other than silica lay 0.5 eV too low on silicon, on average, and 0.5 eV too high on germanium. Barriers for holes were 0.7 eV too high on average, and Al₂O₃'s and HfO₂'s on silicon 0.9 to 2.3 eV too high. Nine of the alloy channels weren't compared, SiGe among them. The channel's gap, which the barrier for electrons subtracts, is unchecked, as are the density, the permittivity and the bonds.", "properties": {}}, "caveats": ["The potential feels no long-range field, and it sets where the ions near the interface end up, and so the interface's dipole. Melting eight pairs again in r²SCAN moved their mean barriers by up to 0.7 eV, and the standard errors leave that out.", "A stack has a gap if r²SCAN gives it over 0.3 eV at its one k-point. The others are averaged in, and the mean is unsound if they are the majority.", "By our own rule, a cell is partly crystallised if its cations' strongest Bragg peak is over half a perfect crystal's. Glassy ones have 0.15 to 0.4 of it, and some lie between.", "The hybrid's gaps of these glasses can miss those of real films by about 2 eV either way. Silica's is 9.9 eV against a measured 8.9 (Afanas'ev and Stesmans, 2000)."], "this_stack": {"electron_barrier_ev": 1.921, "hole_barrier_ev": 3.169, "r2scan_gap_at_one_k_point_ev": 1.267}, "mean_of_all_stacks": {"electron_barrier_ev": 2.14, "hole_barrier_ev": 2.95, "percent_with_a_gap": 90.0}, "partly_crystallised": false, "strongest_bragg_peak_of_the_cations": 0.3, "mean_atom_of_the_channel_faces": {"bonds_to_insulator_anions": 2.0, "bonds_to_insulator_cations": 0.125, "bonds_along_the_face": 0.0, "share_with_under_four_bonds": 0.0}, "largest_force_left_ev_angstrom": 1.234, "quench_ps": 13.8, "structure_from_learned_potential": {"lattice_angstrom": [[11.814, 0.0, 0.0], [0.0, 11.814, 0.0], [0.0, 0.0, 31.836]], "sites_fractional": [["Ga", 0.0285, 0.0243, 0.4697], ["Ga", 0.2211, 0.2319, 0.4641], ["Ga", 0.037, 0.5236, 0.4667], ["Ga", 0.2218, 0.757, 0.4606], ["Ga", 0.5126, 0.0294, 0.4542], ["Ga", 0.7213, 0.2469, 0.4636], ["Ga", 0.5334, 0.5334, 0.469], ["Ga", 0.7224, 0.7719, 0.4636], ["As", 0.1261, 0.3803, 0.4183], ["Sb", 0.3644, 0.1374, 0.4128], ["As", 0.1153, 0.8862, 0.4164], ["Sb", 0.3769, 0.6327, 0.4221], ["As", 0.623, 0.387, 0.419], ["Sb", 0.8785, 0.1324, 0.4219], ["As", 0.6188, 0.8849, 0.4127], ["Sb", 0.8748, 0.6351, 0.4251], ["Ga", 0.0095, 0.2529, 0.3722], ["Ga", 0.2385, 0.9991, 0.3697], ["Ga", 0.0053, 0.7499, 0.3722], ["Ga", 0.2467, 0.5033, 0.3728], ["Ga", 0.5123, 0.2585, 0.3707], ["Ga", 0.7482, 0.0074, 0.3715], ["Ga", 0.5071, 0.7485, 0.3707], ["Ga", 0.7469, 0.5057, 0.3734], ["As", 0.125, 0.125, 0.3247], ["Sb", 0.375, 0.375, 0.3247], ["As", 0.125, 0.625, 0.3247], ["Sb", 0.375, 0.875, 0.3247], ["As", 0.625, 0.125, 0.3247], ["Sb", 0.875, 0.375, 0.3247], ["As", 0.625, 0.625, 0.3247], ["Sb", 0.875, 0.875, 0.3247], ["Ga", 0.0087, 0.0, 0.2783], ["Ga", 0.2413, 0.25, 0.2783], ["Ga", 0.0087, 0.5, 0.2783], ["Ga", 0.2413, 0.75, 0.2783], ["Ga", 0.5087, 0.0, 0.2783], ["Ga", 0.7413, 0.25, 0.2783], ["Ga", 0.5087, 0.5, 0.2783], ["Ga", 0.7413, 0.75, 0.2783], ["As", 0.125, 0.375, 0.2319], ["Sb", 0.375, 0.125, 0.2319], ["As", 0.125, 0.875, 0.2319], ["Sb", 0.375, 0.625, 0.2319], ["As", 0.625, 0.375, 0.2319], ["Sb", 0.875, 0.125, 0.2319], ["As", 0.625, 0.875, 0.2319], ["Sb", 0.875, 0.625, 0.2319], ["Ga", 0.0087, 0.25, 0.1855], ["Ga", 0.2413, 0.0, 0.1855], ["Ga", 0.0087, 0.75, 0.1855], ["Ga", 0.2413, 0.5, 0.1855], ["Ga", 0.5087, 0.25, 0.1855], ["Ga", 0.7413, 0.0, 0.1855], ["Ga", 0.5087, 0.75, 0.1855], ["Ga", 0.7413, 0.5, 0.1855], ["As", 0.125, 0.125, 0.1392], ["Sb", 0.375, 0.375, 0.1392], ["As", 0.125, 0.625, 0.1392], ["Sb", 0.375, 0.875, 0.1392], ["As", 0.625, 0.125, 0.1392], ["Sb", 0.875, 0.375, 0.1392], ["As", 0.625, 0.625, 0.1392], ["Sb", 0.875, 0.875, 0.1392], ["Ga", 0.0053, 0.0029, 0.0902], ["Ga", 0.2476, 0.2448, 0.0912], ["Ga", 0.0134, 0.4923, 0.0942], ["Ga", 0.2398, 0.7529, 0.091], ["Ga", 0.51, 0.9987, 0.0906], ["Ga", 0.7447, 0.2477, 0.0913], ["Ga", 0.5, 0.5078, 0.093], ["Ga", 0.741, 0.7518, 0.0934], ["As", 0.1323, 0.3737, 0.0473], ["Sb", 0.3767, 0.1184, 0.0389], ["As", 0.1135, 0.8686, 0.0422], ["Sb", 0.3831, 0.6418, 0.0428], ["As", 0.6065, 0.3657, 0.0507], ["Sb", 0.8889, 0.1385, 0.0391], ["As", 0.6368, 0.8798, 0.045], ["Sb", 0.8617, 0.6049, 0.0515], ["Ga", 0.0468, 0.2492, 0.9907], ["Ga", 0.2227, 0.0025, 0.9955], ["Ga", 0.0085, 0.7039, 0.0049], ["Ga", 0.235, 0.5151, 0.0039], ["Ga", 0.5275, 0.2364, 0.9942], ["Ga", 0.7395, 0.0205, 0.9971], ["Ga", 0.5415, 0.7472, 0.9944], ["Ga", 0.7108, 0.4899, 0.0058], ["Lu", 0.4733, 0.2879, 0.875], ["O", 0.5469, 0.8974, 0.5718], ["O", 0.9751, 0.9331, 0.6988], ["Lu", 0.7383, 0.6073, 0.9226], ["Lu", 0.721, 0.0786, 0.7321], ["O", 0.1283, 0.1304, 0.4923], ["Lu", 0.7416, 0.8089, 0.815], ["Lu", 0.6304, 0.8965, 0.6305], ["O", 0.3712, 0.5829, 0.6417], ["Lu", 0.8751, 0.8819, 0.5595], ["O", 0.5709, 0.2089, 0.561], ["Lu", 0.1056, 0.0826, 0.712], ["O", 0.3714, 0.6525, 0.9388], ["O", 0.741, 0.764, 0.5976], ["Lu", 0.3636, 0.8395, 0.8052], ["Lu", 0.1469, 0.716, 0.5503], ["O", 0.7306, 0.861, 0.5139], ["O", 0.3096, 0.2667, 0.7931], ["Lu", 0.8047, 0.3707, 0.6497], ["O", 0.7798, 0.9507, 0.9474], ["O", 0.8322, 0.4039, 0.7184], ["O", 0.5245, 0.3169, 0.9426], ["O", 0.6502, 0.3228, 0.8642], ["Lu", 0.9482, 0.5791, 0.8276], ["O", 0.9332, 0.8553, 0.8177], ["Lu", 0.8196, 0.8103, 0.6986], ["O", 0.0623, 0.0288, 0.7782], ["O", 0.3236, 0.5432, 0.7785], ["Lu", 0.8692, 0.624, 0.6051], ["Lu", 0.4114, 0.0523, 0.8585], ["Lu", 0.4161, 0.377, 0.6545], ["O", 0.1136, 0.6005, 0.9811], ["O", 0.9863, 0.9823, 0.523], ["O", 0.6009, 0.5486, 0.888], ["Lu", 0.1975, 0.6481, 0.7486], ["Lu", 0.9263, 0.0419, 0.8351], ["O", 0.8338, 0.198, 0.8799], ["O", 0.2212, 0.8155, 0.6017], ["Lu", 0.6258, 0.3728, 0.7322], ["O", 0.6376, 0.7643, 0.6811], ["O", 0.7593, 0.3094, 0.5153], ["O", 0.1231, 0.4605, 0.8784], ["Lu", 0.9096, 0.335, 0.5505], ["O", 0.6186, 0.3641, 0.6292], ["Lu", 0.1811, 0.5386, 0.6492], ["Lu", 0.1944, 0.1341, 0.8052], ["O", 0.8928, 0.2452, 0.6107], ["Lu", 0.896, 0.8361, 0.9151], ["O", 0.115, 0.5004, 0.7203], ["O", 0.2861, 0.7309, 0.856], ["O", 0.7527, 0.9691, 0.6741], ["Lu", 0.9422, 0.5579, 0.7023], ["O", 0.4481, 0.3174, 0.7175], ["O", 0.0186, 0.9492, 0.8887], ["Lu", 0.5452, 0.8618, 0.7279], ["O", 0.3661, 0.4338, 0.8802], ["O", 0.2584, 0.939, 0.9438], ["O", 0.2338, 0.3677, 0.6653], ["O", 0.6414, 0.2195, 0.765], ["Lu", 0.1569, 0.0589, 0.9054], ["Lu", 0.1184, 0.8142, 0.8477], ["O", 0.234, 0.836, 0.5105], ["Lu", 0.4464, 0.1638, 0.7591], ["Lu", 0.9639, 0.3201, 0.8721], ["Lu", 0.6944, 0.4844, 0.8368], ["O", 0.0257, 0.4407, 0.5165], ["O", 0.8419, 0.1402, 0.7848], ["O", 0.9686, 0.1939, 0.6907], ["Lu", 0.603, 0.7326, 0.5481], ["O", 0.9771, 0.9713, 0.6068], ["Lu", 0.3248, 0.7826, 0.6645], ["O", 0.5766, 0.1087, 0.8936], ["O", 0.9741, 0.7343, 0.5657], ["O", 0.4736, 0.8873, 0.8648], ["O", 0.1033, 0.2445, 0.7562], ["Lu", 0.073, 0.8458, 0.6474], ["Lu", 0.6846, 0.1616, 0.8321], ["Lu", 0.6355, 0.9341, 0.9034], ["O", 0.1137, 0.6179, 0.8076], ["O", 0.28, 0.1469, 0.7145], ["O", 0.4334, 0.1961, 0.6326], ["O", 0.1411, 0.1191, 0.6394], ["O", 0.5388, 0.7661, 0.7869], ["O", 0.072, 0.1748, 0.8555], ["Lu", 0.1095, 0.0796, 0.5687], ["O", 0.1362, 0.6368, 0.4858], ["Lu", 0.6272, 0.0358, 0.5361], ["Lu", 0.7064, 0.2646, 0.9266], ["O", 0.6577, 0.1514, 0.9794], ["Lu", 0.4849, 0.6017, 0.7587], ["Lu", 0.4007, 0.5591, 0.5739], ["O", 0.9996, 0.4682, 0.6411], ["Lu", 0.6101, 0.1813, 0.6276], ["O", 0.939, 0.7169, 0.656], ["O", 0.5385, 0.5182, 0.7017], ["O", 0.0911, 0.2684, 0.5736], ["Lu", 0.3177, 0.0626, 0.6547], ["Lu", 0.071, 0.2844, 0.6425], ["Lu", 0.2262, 0.3421, 0.9147], ["O", 0.7418, 0.9827, 0.8448], ["O", 0.6304, 0.655, 0.4866], ["O", 0.4607, 0.003, 0.5083], ["O", 0.2361, 0.9683, 0.8551], ["O", 0.3025, 0.4267, 0.9637], ["O", 0.7312, 0.2035, 0.6772], ["O", 0.1831, 0.8154, 0.7807], ["O", 0.8078, 0.4555, 0.581], ["O", 0.016, 0.6955, 0.8819], ["O", 0.4549, 0.9136, 0.6564], ["Lu", 0.2474, 0.3415, 0.7379], ["Lu", 0.463, 0.51, 0.9343], ["O", 0.5907, 0.4726, 0.7846], ["O", 0.3535, 0.3784, 0.5859], ["Lu", 0.1866, 0.3984, 0.5462], ["O", 0.7801, 0.5565, 0.6602], ["O", 0.8725, 0.5033, 0.8866], ["O", 0.719, 0.0433, 0.5968], ["O", 0.5833, 0.5779, 0.5869], ["O", 0.1366, 0.127, 0.9709], ["O", 0.2914, 0.2908, 0.5107], ["O", 0.7824, 0.632, 0.8147], ["Lu", 0.2566, 0.5527, 0.8432], ["O", 0.7306, 0.8875, 0.7526], ["O", 0.7444, 0.7746, 0.8885], ["O", 0.5038, 0.4675, 0.5198], ["O", 0.5014, 0.1754, 0.8239], ["O", 0.3093, 0.1876, 0.8905], ["Lu", 0.3682, 0.8108, 0.9148], ["O", 0.9101, 0.6931, 0.956], ["O", 0.755, 0.4286, 0.9552], ["O", 0.2123, 0.9273, 0.6814], ["O", 0.9203, 0.3973, 0.8118], ["O", 0.2028, 0.5594, 0.5781], ["O", 0.6186, 0.6091, 0.977], ["O", 0.3817, 0.7484, 0.7289], ["O", 0.4203, 0.7194, 0.5475], ["O", 0.5276, 0.8388, 0.9482], ["Lu", 0.0191, 0.8597, 0.7598], ["Lu", 0.9282, 0.2842, 0.7573], ["Lu", 0.3635, 0.895, 0.552], ["Lu", 0.6123, 0.6028, 0.6526], ["Lu", 0.3896, 0.2131, 0.5613], ["O", 0.1673, 0.6977, 0.6807], ["O", 0.2922, 0.0599, 0.5767], ["O", 0.548, 0.0377, 0.7255], ["O", 0.0438, 0.3312, 0.9397], ["Lu", 0.8722, 0.0838, 0.6455], ["O", 0.6357, 0.1173, 0.4749], ["Lu", 0.6365, 0.3999, 0.5588], ["O", 0.9295, 0.7056, 0.7411], ["O", 0.364, 0.0165, 0.7923], ["Lu", 0.0197, 0.5566, 0.9247]]}, "structure_after_r2scan": {"lattice_angstrom": [[11.814, 0.0, 0.0], [0.0, 11.814, 0.0], [0.0, 0.0, 31.836]], "sites_fractional": [["Ga", 0.0341, 0.0176, 0.4692], ["Ga", 0.2225, 0.2278, 0.4634], ["Ga", 0.0449, 0.5207, 0.4697], ["Ga", 0.2321, 0.7554, 0.4633], ["Ga", 0.5116, 0.0372, 0.4593], ["Ga", 0.7306, 0.2455, 0.4638], ["Ga", 0.5413, 0.5277, 0.4696], ["Ga", 0.7271, 0.7697, 0.463], ["As", 0.1274, 0.3788, 0.4192], ["Sb", 0.3669, 0.135, 0.4131], ["As", 0.1225, 0.8811, 0.4175], ["Sb", 0.3819, 0.6294, 0.4236], ["As", 0.6281, 0.3843, 0.4194], ["Sb", 0.8829, 0.1278, 0.4222], ["As", 0.6155, 0.8865, 0.4156], ["Sb", 0.8808, 0.6327, 0.4267], ["Ga", 0.0097, 0.2523, 0.3724], ["Ga", 0.2395, 0.998, 0.3698], ["Ga", 0.0068, 0.7491, 0.3727], ["Ga", 0.2478, 0.5032, 0.3736], ["Ga", 0.5135, 0.2584, 0.371], ["Ga", 0.7462, 0.0058, 0.3726], ["Ga", 0.5075, 0.7492, 0.3716], ["Ga", 0.7496, 0.5067, 0.3739], ["As", 0.125, 0.125, 0.3247], ["Sb", 0.375, 0.375, 0.3247], ["As", 0.125, 0.625, 0.3247], ["Sb", 0.375, 0.875, 0.3247], ["As", 0.625, 0.125, 0.3247], ["Sb", 0.875, 0.375, 0.3247], ["As", 0.625, 0.625, 0.3247], ["Sb", 0.875, 0.875, 0.3247], ["Ga", 0.0087, 0.0, 0.2783], ["Ga", 0.2413, 0.25, 0.2783], ["Ga", 0.0087, 0.5, 0.2783], ["Ga", 0.2413, 0.75, 0.2783], ["Ga", 0.5087, 0.0, 0.2783], ["Ga", 0.7413, 0.25, 0.2783], ["Ga", 0.5087, 0.5, 0.2783], ["Ga", 0.7413, 0.75, 0.2783], ["As", 0.125, 0.375, 0.2319], ["Sb", 0.375, 0.125, 0.2319], ["As", 0.125, 0.875, 0.2319], ["Sb", 0.375, 0.625, 0.2319], ["As", 0.625, 0.375, 0.2319], ["Sb", 0.875, 0.125, 0.2319], ["As", 0.625, 0.875, 0.2319], ["Sb", 0.875, 0.625, 0.2319], ["Ga", 0.0087, 0.25, 0.1855], ["Ga", 0.2413, 0.0, 0.1855], ["Ga", 0.0087, 0.75, 0.1855], ["Ga", 0.2413, 0.5, 0.1855], ["Ga", 0.5087, 0.25, 0.1855], ["Ga", 0.7413, 0.0, 0.1855], ["Ga", 0.5087, 0.75, 0.1855], ["Ga", 0.7413, 0.5, 0.1855], ["As", 0.125, 0.125, 0.1392], ["Sb", 0.375, 0.375, 0.1392], ["As", 0.125, 0.625, 0.1392], ["Sb", 0.375, 0.875, 0.1392], ["As", 0.625, 0.125, 0.1392], ["Sb", 0.875, 0.375, 0.1392], ["As", 0.625, 0.625, 0.1392], ["Sb", 0.875, 0.875, 0.1392], ["Ga", 0.007, 0.0, 0.09], ["Ga", 0.2479, 0.2417, 0.0925], ["Ga", 0.0137, 0.4906, 0.0946], ["Ga", 0.2413, 0.7504, 0.0908], ["Ga", 0.5108, 0.9951, 0.0912], ["Ga", 0.7494, 0.2421, 0.092], ["Ga", 0.5018, 0.5061, 0.0937], ["Ga", 0.743, 0.7479, 0.0938], ["As", 0.1292, 0.3649, 0.0487], ["Sb", 0.3716, 0.1106, 0.0417], ["As", 0.1114, 0.8605, 0.0426], ["Sb", 0.3806, 0.6327, 0.0421], ["As", 0.6047, 0.3554, 0.055], ["Sb", 0.8853, 0.1278, 0.0382], ["As", 0.6331, 0.8695, 0.0457], ["Sb", 0.855, 0.5942, 0.052], ["Ga", 0.0468, 0.2358, 0.9926], ["Ga", 0.2241, 0.9924, 0.9972], ["Ga", 0.0062, 0.6898, 0.0073], ["Ga", 0.2352, 0.4992, 0.0052], ["Ga", 0.5223, 0.2268, 0.0001], ["Ga", 0.7336, 0.0039, 0.9977], ["Ga", 0.544, 0.731, 0.9958], ["Ga", 0.7065, 0.469, 0.0069], ["Lu", 0.4669, 0.3188, 0.8379], ["O", 0.5619, 0.888, 0.5679], ["O", 0.9797, 0.9281, 0.6967], ["Lu", 0.7377, 0.5821, 0.9254], ["Lu", 0.723, 0.0601, 0.7335], ["O", 0.1302, 0.1265, 0.4923], ["Lu", 0.7596, 0.7762, 0.8158], ["Lu", 0.6312, 0.8875, 0.63], ["O", 0.41, 0.5389, 0.6453], ["Lu", 0.8877, 0.864, 0.5582], ["O", 0.5896, 0.2105, 0.5622], ["Lu", 0.1169, 0.0731, 0.7158], ["O", 0.3517, 0.6187, 0.9227], ["O", 0.7556, 0.7612, 0.5981], ["Lu", 0.3469, 0.8495, 0.8073], ["Lu", 0.1605, 0.7026, 0.5526], ["O", 0.7417, 0.8559, 0.5134], ["O", 0.329, 0.2654, 0.7943], ["Lu", 0.8128, 0.3609, 0.6534], ["O", 0.7718, 0.9241, 0.9497], ["O", 0.8447, 0.3905, 0.7218], ["O", 0.5164, 0.3057, 0.9502], ["O", 0.6393, 0.2963, 0.8633], ["Lu", 0.9641, 0.5455, 0.834], ["O", 0.9423, 0.838, 0.8179], ["Lu", 0.8275, 0.7921, 0.6936], ["O", 0.0671, 0.0208, 0.7804], ["O", 0.3324, 0.5307, 0.7881], ["Lu", 0.8738, 0.615, 0.6059], ["Lu", 0.4188, 0.0521, 0.8694], ["Lu", 0.4159, 0.3494, 0.6515], ["O", 0.1134, 0.5888, 0.9844], ["O", 0.9963, 0.9706, 0.5225], ["O", 0.6075, 0.5209, 0.8876], ["Lu", 0.2092, 0.6315, 0.755], ["Lu", 0.9264, 0.0216, 0.8366], ["O", 0.8221, 0.1733, 0.8828], ["O", 0.2258, 0.8117, 0.6038], ["Lu", 0.6251, 0.3539, 0.7348], ["O", 0.6342, 0.7522, 0.6785], ["O", 0.7731, 0.3086, 0.5151], ["O", 0.1207, 0.4463, 0.8803], ["Lu", 0.9213, 0.3274, 0.5523], ["O", 0.6264, 0.3617, 0.6349], ["Lu", 0.1891, 0.526, 0.6519], ["Lu", 0.1972, 0.1325, 0.8127], ["O", 0.8985, 0.2343, 0.6137], ["Lu", 0.8941, 0.8123, 0.9187], ["O", 0.1299, 0.4884, 0.7234], ["O", 0.2852, 0.7283, 0.8534], ["O", 0.7555, 0.9567, 0.6744], ["Lu", 0.9509, 0.5436, 0.7049], ["O", 0.4558, 0.309, 0.717], ["O", 0.0132, 0.9262, 0.8913], ["Lu", 0.5757, 0.8268, 0.7368], ["O", 0.364, 0.4092, 0.8801], ["O", 0.264, 0.9264, 0.9465], ["O", 0.2366, 0.3521, 0.6654], ["O", 0.6348, 0.1972, 0.766], ["Lu", 0.1513, 0.0351, 0.9071], ["Lu", 0.1099, 0.7944, 0.8485], ["O", 0.2507, 0.8277, 0.5144], ["Lu", 0.4449, 0.1375, 0.7573], ["Lu", 0.9514, 0.2915, 0.8794], ["Lu", 0.7156, 0.4512, 0.8403], ["O", 0.0383, 0.4359, 0.5193], ["O", 0.8393, 0.1197, 0.7857], ["O", 0.979, 0.1837, 0.6944], ["Lu", 0.6143, 0.7205, 0.549], ["O", 0.9815, 0.9553, 0.6062], ["Lu", 0.336, 0.7896, 0.6758], ["O", 0.5866, 0.0781, 0.8977], ["O", 0.9842, 0.7155, 0.5643], ["O", 0.4675, 0.8796, 0.8653], ["O", 0.1139, 0.238, 0.7618], ["Lu", 0.0839, 0.8392, 0.6477], ["Lu", 0.6832, 0.133, 0.8346], ["Lu", 0.6359, 0.9014, 0.9016], ["O", 0.1191, 0.6055, 0.8118], ["O", 0.2876, 0.1447, 0.7122], ["O", 0.4477, 0.1736, 0.6313], ["O", 0.1369, 0.1002, 0.6394], ["O", 0.5836, 0.7351, 0.7941], ["O", 0.0567, 0.1518, 0.8592], ["Lu", 0.1136, 0.069, 0.5672], ["O", 0.1462, 0.633, 0.4875], ["Lu", 0.6441, 0.0281, 0.5365], ["Lu", 0.6763, 0.2352, 0.927], ["O", 0.646, 0.1326, 0.9842], ["Lu", 0.4996, 0.5857, 0.7727], ["Lu", 0.4183, 0.5421, 0.5762], ["O", 0.0122, 0.4549, 0.645], ["Lu", 0.6242, 0.1756, 0.6275], ["O", 0.9605, 0.7034, 0.6548], ["O", 0.5757, 0.5257, 0.7186], ["O", 0.0975, 0.2573, 0.5744], ["Lu", 0.3165, 0.0549, 0.6496], ["Lu", 0.0749, 0.27, 0.6434], ["Lu", 0.2267, 0.3224, 0.9146], ["O", 0.745, 0.9546, 0.8454], ["O", 0.6365, 0.6513, 0.4865], ["O", 0.4638, 0.0294, 0.5162], ["O", 0.2321, 0.9417, 0.8581], ["O", 0.2987, 0.411, 0.9643], ["O", 0.7366, 0.1917, 0.6813], ["O", 0.1794, 0.8029, 0.78], ["O", 0.8201, 0.4441, 0.5843], ["O", 0.0195, 0.6723, 0.8862], ["O", 0.4428, 0.9095, 0.6424], ["Lu", 0.2534, 0.3317, 0.7381], ["Lu", 0.4626, 0.4831, 0.933], ["O", 0.5752, 0.4287, 0.7964], ["O", 0.3659, 0.3578, 0.584], ["Lu", 0.2005, 0.3844, 0.5481], ["O", 0.7896, 0.5519, 0.6635], ["O", 0.8708, 0.478, 0.8911], ["O", 0.7244, 0.0366, 0.5984], ["O", 0.6033, 0.5683, 0.5883], ["O", 0.1386, 0.116, 0.9715], ["O", 0.3004, 0.2806, 0.5094], ["O", 0.8018, 0.5985, 0.8154], ["Lu", 0.2614, 0.5511, 0.8542], ["O", 0.7532, 0.8643, 0.7521], ["O", 0.7499, 0.747, 0.8886], ["O", 0.5174, 0.4616, 0.521], ["O", 0.502, 0.1459, 0.8248], ["O", 0.2796, 0.1658, 0.8841], ["Lu", 0.3625, 0.7924, 0.9131], ["O", 0.9055, 0.6683, 0.9587], ["O", 0.7479, 0.4048, 0.9571], ["O", 0.2217, 0.9218, 0.6865], ["O", 0.9102, 0.3673, 0.8178], ["O", 0.2208, 0.5474, 0.5821], ["O", 0.6135, 0.5897, 0.9783], ["O", 0.3991, 0.7464, 0.7396], ["O", 0.4313, 0.7077, 0.5541], ["O", 0.5238, 0.8061, 0.9463], ["Lu", 0.0188, 0.8511, 0.7587], ["Lu", 0.9331, 0.2635, 0.7603], ["Lu", 0.3742, 0.884, 0.5609], ["Lu", 0.6091, 0.5784, 0.6572], ["Lu", 0.4061, 0.1906, 0.555], ["O", 0.1927, 0.6841, 0.6838], ["O", 0.2933, 0.0542, 0.5776], ["O", 0.5499, 0.0001, 0.7328], ["O", 0.0426, 0.321, 0.9424], ["Lu", 0.8842, 0.0669, 0.648], ["O", 0.6437, 0.1167, 0.476], ["Lu", 0.6498, 0.3918, 0.5598], ["O", 0.935, 0.6973, 0.7384], ["O", 0.3408, 0.0232, 0.7949], ["Lu", 0.0192, 0.5312, 0.93]]}, "definitions": "The barrier for holes is the channel's valence edge less the insulator's, and that for electrons is the insulator's conduction edge less the channel's. By our own rule, the glass's valence edge passes over one filled level for every 20 anions, which in oxides usually puts it 0.2 to 0.7 eV under the highest, and with nitrogen can put it further. Its conduction edge passes over up to as many empty levels that are spread over fewer than ten atoms.", "run_times": ["r²SCAN and HSE06 on the channel's crystal in our DFT code (8 atoms): 91 s on 16 vCPUs (AMD EPYC).", "melt, quench and vibrations of the glass with PET-MAD, 6 runs (100 atoms): 776 to 1,995 s each on 4 vCPUs (AMD EPYC, Intel Xeon).", "r²SCAN relaxation of the glass in our DFT code, 6 runs (100 atoms): 135 to 831 s each on 16 vCPUs (AMD EPYC).", "levels of the glass in our DFT code, once with HSE06 and twice with dielectric-dependent PBE0, 6 runs (100 atoms): 531 to 915 s each on 16 vCPUs (AMD EPYC, Intel Xeon).", "melt and quench of the insulator on the channel with PET-MAD, 10 runs (240 atoms): 574 to 1,626 s each on 16 vCPUs (AMD EPYC, Intel Xeon).", "r²SCAN relaxation of the stack in our DFT code, 10 runs (240 atoms): 296 to 1,118 s each on 16 vCPUs (AMD EPYC, Intel Xeon)."]}